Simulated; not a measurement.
{"formula": "TiO2", "space_group": "P2_1/c", "property": "dielectric response", "method": {"name": "r²SCAN perturbation theory, at 0 K", "program": "dft", "known_error": "In our tests against measurements, in r²SCAN, electronic permittivities over 5, in transition metals' compounds, were typically 16% too high (12 crystals), and static ones from 20 to 40 were 16% off (20, mostly measured at room temperature)."}, "notes": ["The indices and the reflectance, at normal incidence, hold well below the gap and above the vibrations, and the polarisability is by Clausius and Mossotti's relation. A single permittivity is a mean over directions, and the single index and the reflectance follow from the mean electronic permittivity. The principal indices are listed lowest first, and the birefringence is their spread.", "Tensors have x along a and y in the plane of a and b, and a Born tensor is that of the atom at its site's listed position, with a row for each direction of the field. An element's sites are numbered in the structure's order.", "The listed frequencies are harmonic, at Γ and transverse, with each degenerate set given once. Stability away from Γ wasn't calculated.", "The remaining notes are on the crystal's structure and ground state.", "The gap in r²SCAN is typically 20 to 30% too narrow, by our tests."], "caution": "Some of these results are doubtful; see the notes after them.", "values": {"static_permittivity": 26.3, "electronic_permittivity": 6.89, "ionic_permittivity": 19.4, "refractive_index": 2.63, "principal_refractive_indices": [2.539, 2.653, 2.682], "birefringence": 0.144, "reflectance_below_the_gap": 0.201, "electronic_polarisability_Å3_per_formula_unit": 4.59, "static_permittivity_tensor": [[29.6, 0, 1.4], [0, 28.5, 0], [1.4, 0, 20.8]], "electronic_permittivity_tensor": [[6.97, 0, 0.19], [0, 7.2, 0], [0.19, 0, 6.51]], "born_charges_e": [{"site": "Ti", "mean": 5.46, "tensor": [[5.67, 0.5, 0.09], [0.33, 5.76, -0.04], [0.07, -0.41, 4.93]]}, {"site": "O1", "mean": -2.63, "tensor": [[-2.53, 0.57, -0.05], [0.53, -2.8, 0.52], [0.02, 0.33, -2.57]]}, {"site": "O2", "mean": -2.82, "tensor": [[-3.15, 1.48, -0.04], [1.79, -2.96, -0.82], [-0.09, -0.82, -2.36]]}], "infrared_active_frequencies_cm-1": [220, 225, 288, 293, 299, 343, 385, 392, 425, 498, 520, 527, 597, 661, 742], "permittivity_that_each_adds": [1.07, 0.06, 0.48, 0.06, 1.33, 5.34, 0.36, 4.16, 4.49, 1.3, 0.23, 0.18, 0.14, 0.0, 0.18], "other_optical_frequencies_cm-1": [133, 184, 219, 239, 298, 310, 334, 368, 398, 440, 480, 502, 528, 586, 587, 645, 680, 795], "highest_polar_longitudinal_frequency_cm-1": 850}, "measured": ["Measured on TiO2 (rutile, P42/mnm): electronic permittivity 7.37 (weighted mean over directions).", "Measured on TiO2 (rutile, P42/mnm): electronic permittivity 7.", "Measured on TiO2 (rutile, P42/mnm): highest zone-centre phonon 826 cm⁻¹ (Raman).", "Measured on TiO2 (rutile, P42/mnm): highest zone-centre phonon 826 cm⁻¹ (Raman-active B2g mode).", "Measured on TiO2 (phase not stated): refractive index 2.58.", "Measured on TiO2 (anatase, I41/amd): refractive index 2.55 (visible).", "Measured on TiO2 (phase not stated): refractive index 2.71 (average index).", "Measured on TiO2 (rutile, P42/mnm): size of the birefringence 0.287 (mean value).", "Measured on TiO2 (rutile, P42/mnm): size of the birefringence 0.287 (visible).", "Measured on TiO2 (phase not stated): size of the birefringence 0.287 (single crystal).", "Measured on TiO2 (phase not stated): static permittivity 100 (typical value).", "Measured on TiO2 (rutile, P42/mnm): static permittivity 173 (single crystal, along the principal crystal axis)."], "structure": {"cell": {"a": 4.804, "b": 4.866, "c": 5.04, "beta": 99.87}, "sites": [["Ti", "4e", 0.223, 0.0545, 0.2855], ["O", "4e", 0.0537, 0.742, 0.5366], ["O", "4e", 0.4365, 0.1777, 0.6477]], "relaxed_in": "r²SCAN", "starting_structure": "a calculated one from the Materials Project"}, "ground_state": {"method": "r²SCAN", "program": "dft", "energy_above_hull_meV_per_atom": 41, "magnetic_order": "none"}, "notes_on_the_results": {"notes": ["The k-mesh may be coarse for the vibrations. It wasn't refined further, since a small error in their forces would change the static permittivity by under 4%.", "Of the 19.4 that the ions add to the mean permittivity, 5.34 comes from the vibration at 343 cm⁻¹ (kinetic energy 71% O and 29% Ti), 4.49 from that at 425 cm⁻¹ (79% O and 21% Ti) and 4.16 from that at 392 cm⁻¹ (58% O and 42% Ti). The lowest vibration that adds 0.1 or more is at 220 cm⁻¹ (93% O), and adds 1.07. The polar vibrations' mean frequency, weighted by what each adds and taken over inverse squares, is 357 cm⁻¹.", "The lowest optical vibration's kinetic energy is 90% O, and the highest one's 97% O.", "The structure's symmetry forbids piezoelectricity.", "The remaining notes are on the crystal's structure and ground state.", "The crystal lies 41 meV per atom above another structure of this formula, a measured one (COD 7206075) in space group I4_1/amd.", "Another structure of this formula, a measured one (COD 9001681) in space group P4_2/mnm, lies 27 meV per atom below the crystal."]}, "run_times": {"this_property": ["r²SCAN DFPT Γ-point phonons, permittivity and Born charges with their ground state (12 atoms, 126 k-points, further k-points of its own for the field's response): 22 s on 16 vCPUs (AMD EPYC)."]}}